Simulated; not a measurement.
{"formula": "RhAl", "space_group": "Pm-3m", "property": "relaxed structure and ground state", "method": {"name": "BLYP", "program": "dft", "in_general": "The crystal is relaxed with density functional theory in a plane-wave PAW code, using BLYP, a GGA functional, with spin. DFT starts from a learned potential's guess (PET-MAD or PET-OMat) where that lies near the starting structure, and from the starting structure too where the guess goes far. A few collinear magnetic orders are tried wherever a moment survives, and the relaxation keeps the starting symmetry unless such an order lowers it. All this is at 0 K, for perfectly ordered crystals, without zero-point energy, spin–orbit coupling, a Hubbard U or long-range dispersion forces."}, "structure": {"cell": {"a": 3.036}, "sites": [["Rh", "1a", 0, 0, 0], ["Al", "1b", 0.5, 0.5, 0.5]], "relaxed_in": "BLYP", "starting_structure": "a calculated one from the Materials Project", "before_relaxation": {"space_group": "Pm-3m", "cell": {"a": 2.977}, "sites": [["Rh", "1a", 0, 0, 0], ["Al", "1b", 0.5, 0.5, 0.5]]}}, "values": {"volume_Å3_per_atom": 13.99, "density_g_per_cm3": 7.71, "formation_energy_eV_per_atom": -1.068, "band_gap_eV": 0.0, "magnetic_order": "none"}, "notes_on_the_results": {"notes": ["Relaxed RhAl: space group Pm-3m, 2 atoms in the primitive cell, 13.99 Å³ per atom, 7.71 g/cm³", "Neighbours: Rh has 8 Al at 2.63 Å and 6 Rh at 3.04 Å. Al has 8 Rh at 2.63 Å and 6 Al at 3.04 Å.", "Formation energy: −1.068 eV per atom, from fcc Rh (space group Fm-3m) and fcc Al (space group Fm-3m).", "Magnetism: no moments. No lower state came from starting with parallel spins.", "Band gap (BLYP): none, so it is a metal. The density of states at the Fermi level, averaged over about 0.1 eV, is 0.29 per eV per atom."]}, "run_times": {"this_calculation": ["BLYP single point, 4 runs (2 atoms): from 4 s (500 k-points, spin-polarised) to 5 s (2,048 k-points, spin-polarised, light settings) on 4 vCPUs (AMD EPYC), summing to 17 s.", "BLYP relaxation, 2 runs (2 atoms): 5 s (3,456 k-points, 5 steps) and 10 s (8,788 k-points, 4 steps) on 4 vCPUs (AMD EPYC).", "BLYP single point with band energies (2 atoms, 1,458 k-points, bands at 248 k-points): 5 s on 4 vCPUs (AMD EPYC).", "Together these used 2.5 vCPU-minutes."]}}